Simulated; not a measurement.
{"property": "binding of a point defect to a dislocation", "host": "GaAs", "host_structure": "zinc-blende", "dislocation": "90° Shockley partial", "burgers_vector": "1/6⟨112⟩, 2.31 Å long", "line": "⟨110⟩", "glide_plane": "{111}", "core": "As core", "form": "glide set, with the double-period reconstruction", "defect": "Cd in place of Ga", "series": ["Substitutes for Ga, and its vacancy, at the 90° Shockley partial (As core; double period) in GaAs, by defect", "Cd in place of Ga at the dislocations of GaAs, by dislocation"], "definition": "The defect's energy in the perfect crystal less that at its best place found at the core, each over the same cell without it, so that a positive value means attraction. The defect is defined by the atoms added and removed, and may take any shape. The main value has the Fermi level at the middle of each method's own gap, and on each side the charge that HSE06 makes stable there, among those found. The cores' own bands keep their filling.", "cell": "A periodic cell of 576 atoms, 16.0 Å long along the line, has two straight dislocations of opposite sign, joined by a ribbon of intrinsic stacking fault. Each lies 20 Å from the nearest other, and the cell was strained to cancel its mean stress, except along the line. The two cores are chemically unlike, and can carry opposite charges, which shifts each one's electrostatic potential. One dislocation takes the defect.", "method": "Plane-wave PAW DFT in our DFT code, at 0 K, with no vibrations or spin–orbit coupling. Every run has a cutoff of 330 eV (the middle of its fade, and below the program's default for many elements), with our DFT code's larger frozen core for As, and Gaussian smearing of 0.01 eV. r²SCAN relaxed the structures, at its own lattice. The values in HSE06 and a dielectric-dependent r²SCAN hybrid (8.6% exact exchange, which is 1/ε∞ in r²SCAN) are single points on those. Each supercell's energy follows our DFT code's search for lower electronic states, magnetic ones included. The reference is a perfect supercell of 576 atoms with the same length along the line. Forces are under 0.02 eV/Å, at the k-point (¼, ¼, ¼). Charged cells have Kumagai and Oba's correction, with r²SCAN's static permittivity (a mean of 13.7), and the two cells are aligned by the potential at the atoms farthest from the cores. A charge counts only where our own test finds its carriers bound to the defect, and not spread through the cell or along a core. A carrier that only a hybrid's own relaxation would trap is missed.", "search": "At the core the learned potential PET-MAD made 65 relaxations, from unlike sites and from random leaps. At each charge of the main search another learned potential relaxed 45 starts. DFT relaxed 16 structures: the lowest of those and some sites picked for their strain or bonding, and at other charges its own lowest and some with a bond opened. The perfect crystal was searched likewise, with 4 in DFT.", "known_errors": "This kind of calculation missed its small check against measurements. In Si, r²SCAN binds neutral O 44% and neutral B 90% more strongly than measured, and neutral Au 53% more weakly, though measurements average over sites. A weaker check of sites, mostly against images of nitride alloys, passed with 9 of 10: in eight cases in GaN, AlN and diamond (four from one experiment) r²SCAN puts the solute on the observed side of the core, as its size alone would, and in GaN it picks the dislocation that gathers more Al, but not the one that gathers more Mg. Binding energies in other hosts, and the charge levels, are unchecked. In 15 repeats, a cell with 1.8 times the atoms changed r²SCAN's binding by 0.025 eV (3%) on average, and by up to 0.08 eV (20%) for a charged dopant in GaAs. In 5, a longer line changed it by 0.016 eV (1%) on average. In 29 random cases, two searches from different seeds, one twice as wide and neither with exchanges of atoms, gave main values within 0.05 eV in 25. For a vacancy and an interstitial in SiC they differed by 0.6 and 0.7 eV (19 and 66%). In 6 cases the energy at some charge differed by over 0.1 eV, so the other charges and the levels are less sure. On 67 bindings in 14 semiconductors, r²SCAN in VASP differed by 0.024 eV (2%) on average, and at most by 0.18 eV (43%), for Cu in InP. That leaves out five in which VASP ended in another spin state, and those in which it gave no value. In 58 tests of r²SCAN, PBEsol and RPBE on small cells, these settings gave forces within 0.5% of those at 600 eV with the default cores.", "doubts": ["A charged defect's binding here includes the electrostatic potential of a charged line, which depends on the distance to the other core, and in a real crystal on its screening."], "charge": {"at_the_core": -1, "in_the_perfect_crystal": -1}, "binding_energy_eV": {"r²SCAN": 0.73, "HSE06": 0.74, "dielectric-dependent r²SCAN hybrid": 0.75}, "agreement": "All find attraction. They span 0.02 eV, or 3% of their mean size.", "by_charge": {"+1": {"r²SCAN at the core": "leaves holes in a band", "r²SCAN in the perfect crystal": "leaves holes in a band"}, "0": {"r²SCAN at the core": "leaves holes in a band", "r²SCAN in the perfect crystal": "leaves holes in a band"}, "−1": {"r²SCAN at the core": "4 As at 2.60–2.66 Å, 0.0 μB", "r²SCAN in the perfect crystal": "4 As at 2.58 Å, 0.0 μB", "binding_eV": {"r²SCAN": 0.73, "HSE06": 0.74}}}, "charge_levels": {"about": "Transitions between the charges that count, in eV above the perfect crystal's valence edge, so with no shallow, hydrogen-like ones. HSE06 has only the charges that r²SCAN makes stable in or near its gap, at the core or in the crystal. The core's are given only within the window in which the clean core stays neutral, as judged by the clean array's bands and by opening a bond to trap two carriers. Here it's narrowed by a deeper trap, which separate runs found by relaxing a guest's charged form without the guest.", "r²SCAN": {"crystal's_gap": 0.96, "in_the_perfect_crystal": "none found", "window": [0.2, 0.51], "at_the_core": "none found", "binding_eV_with_the_Fermi_level_at_the_window's_ends": [0.73, 0.73]}, "HSE06": {"crystal's_gap": 1.36, "in_the_perfect_crystal": "none found", "window": [0.25, 0.78], "at_the_core": "none found", "binding_eV_with_the_Fermi_level_at_the_window's_ends": [0.74, 0.74]}}, "by_place": {"about": "r²SCAN's binding at each unlike place that it relaxed, with the charge −1 there and in the perfect crystal.", "columns": ["x from the core's middle (Å)", "y", "the clean site's volume (% over the crystal's)", "nearest atoms", "binding (eV)"], "rows": [[2.5, 3.6, 6.0, "4 As at 2.60–2.66 Å", 0.73], [-0.5, 0.6, 3.0, "4 As at 2.60–2.64 Å", 0.72], [-3.7, 0.5, 5.6, "4 As at 2.57–2.66 Å", 0.7], [1.0, 0.6, 3.0, "4 As at 2.58–2.63 Å", 0.68], [4.2, 0.5, 5.8, "4 As at 2.57–2.66 Å", 0.68], [-11.3, -9.4, 0.1, "4 As at 2.57–2.58 Å", 0.01, "between the dislocations"], [-2.1, -6.3, -3.8, "4 As at 2.54–2.56 Å", -0.14]]}, "structures_in_r²SCAN": {"about": "Of the main states. Atoms are given in Å from the guest, with z along the line, and at the core y normal to {111}. The crystal's nearest neighbours are 2.45 Å apart. A Löwdin charge depends on its basis, and suits only a comparison of the two places.", "clean_core": {"period_ang": 8.02, "in_8.02_ang_of_line": {"rings_of_3_4_5_or_7_atoms": {"5": 4, "7": 8}, "atoms_without_their_four_usual_neighbours": {"As bonded to 1 As and 3 Ga": 4}}, "shortest_and_longest_bonds_ang": {"Ga–As": [2.39, 2.58], "As–As": [2.51, 2.51]}, "least_and_greatest_bond_angle_deg": [94, 133]}, "at_the_core": {"ang_from_the_core's_middle": 4.4, "side": "away from the extra half-plane (stretched)", "clean_site's_Voronoi_volume_percent_over_the_crystal's": 6.0, "clean_site's_neighbours": {"As": 4}, "electron's_potential_energy_at_the_clean_site_over_the_far_atoms'_eV": -0.37, "nearest_atoms": "4 As at 2.60–2.66 Å", "ang_off_its_site": 0.08, "host_atoms_that_moved_over_0.3_bonds": 0, "Lowdin_charge_e": 1.27, "moment_added_to_the_cell_muB": 0.0, "charge_correction_eV": 0.05, "atoms": ["Cd 0.00 0.00 0.00", "As 1.39 -0.70 2.09", "As 1.43 -0.75 -2.06", "As 0.01 2.64 0.01", "As -2.53 -0.82 0.17", "Ga 0.19 0.14 -3.96", "Ga -3.54 0.07 -1.88", "Ga 1.64 -3.11 1.94", "Ga 0.18 0.14 4.06", "Ga -1.14 3.47 -1.96", "Ga -1.13 3.45 2.01", "Ga 2.33 3.45 0.01", "Ga -3.57 0.07 2.15", "As 0.65 -4.12 -0.24", "Ga 3.67 0.15 2.02", "Ga 3.68 0.17 -2.02", "Ga 1.86 -3.15 -2.16"]}, "in_the_perfect_crystal": {"nearest_atoms": "4 As at 2.58 Å", "ang_off_its_site": 0.0, "host_atoms_that_moved_over_0.3_bonds": 0, "Lowdin_charge_e": 1.29, "moment_added_to_the_cell_muB": 0.0, "charge_correction_eV": 0.06, "atoms": ["Cd 0.00 0.00 0.00", "As 1.22 -0.86 2.10", "As 1.22 -0.86 -2.10", "As 0.00 2.58 0.00", "As -2.43 -0.86 0.00", "Ga 0.03 -0.02 4.02", "Ga 0.03 -0.02 -4.02", "Ga -3.50 -0.02 -2.00", "Ga -3.50 -0.02 2.00", "Ga -1.15 3.31 2.00", "Ga -1.15 3.31 -2.00", "Ga 2.31 3.31 0.00", "Ga -2.35 -3.28 0.00", "Ga 3.48 -0.02 2.03", "Ga 3.48 -0.02 -2.03", "Ga 1.18 -3.28 2.03", "Ga 1.18 -3.28 -2.03"]}}, "run_times": ["r²SCAN relaxation of the host alone in the dipole's cell, with a search for lower electronic states, in our DFT code (576 atoms): 49 s on one H100.", "a search of a defect's sites and shapes, with the learned potential PET-MAD, 2 runs (576 atoms): 208 to 220 s each on 16 vCPUs (AMD EPYC, Intel Xeon).", "r²SCAN relaxation of the defect in the dipole's cell, with a search for lower electronic states, in our DFT code, 16 runs (576 atoms): 47 to 86 s each on one H100.", "relaxations with a learned potential, and not DFT, 6 runs (576 atoms): 3 to 9 s each on one shared H100.", "HSE06 single point of the defect in the dipole's cell, with a search for lower electronic states, in our DFT code (576 atoms): 104 s on one H100.", "HSE06 single point of the host alone in the dipole's cell, with a search for lower electronic states, in our DFT code (576 atoms): 87 s on one H200.", "r²SCAN relaxation of carriers that the clean core traps, in the dipole's cell, with a search for lower electronic states, in our DFT code, 2 runs (576 atoms): 57 to 72 s each on one H200.", "HSE06 single point of carriers that the clean core traps, in the dipole's cell, with a search for lower electronic states, in our DFT code (576 atoms): 92 s on one H200.", "dielectric-dependent r²SCAN hybrid single point of the defect in the dipole's cell, with a search for lower electronic states, in our DFT code (576 atoms): 130 s on one H100.", "dielectric-dependent r²SCAN hybrid single point of the host alone in the dipole's cell, with a search for lower electronic states, in our DFT code (576 atoms): 120 s on one H200.", "r²SCAN relaxation of the host alone in the perfect supercell, with a search for lower electronic states, in our DFT code (576 atoms): 41 s on one H100.", "r²SCAN relaxation of the defect in the perfect supercell, with a search for lower electronic states, in our DFT code, 4 runs (576 atoms): 44 to 88 s each on one H100.", "HSE06 single point of the defect in the perfect supercell, with a search for lower electronic states, in our DFT code (576 atoms): 101 s on one H100.", "HSE06 single point of the host alone in the perfect supercell, with a search for lower electronic states, in our DFT code (576 atoms): 87 s on one H200.", "dielectric-dependent r²SCAN hybrid single point of the defect in the perfect supercell, with a search for lower electronic states, in our DFT code (576 atoms): 128 s on one H100.", "dielectric-dependent r²SCAN hybrid single point of the host alone in the perfect supercell, with a search for lower electronic states, in our DFT code (576 atoms): 114 s on one H200."]}